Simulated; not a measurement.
{"material": "ZnO with uncompensated vacancies on 6.25% of the O sites, stress-free", "wanted": "its permittivity, stiffness and piezoelectric constants", "series": ["ZnO with n uncompensated anion vacancies, in a cell of 48 formula units, stress-free: the number n changes"], "method": "Plane-wave PAW DFT in our DFT code, at 0 K, in a neutral periodic cell of 48 formula units, Zn48O45, with a smooth cutoff centred at 570 eV (510 in HSE06). Structures were searched with the learned potential PET-MAD, and relaxed on the forces of r²SCAN+rVV10. Vacancies and guest anions are on the lowest sites that a search of the stress-free phase found. The cell's a and c are relaxed, and it keeps its hexagonal shape. Values in r²SCAN, PBEsol, LDA and HSE06 are each relaxed again in that functional, on its own lattice. Gaps are between the last filled and the first empty level on four k-points that include Γ, after a search for lower electronic states. Optical permittivities and Born charges are by perturbation theory, on k-points that our DFT code refines. The ions' harmonic response, the stiffness and the Berry phases are by finite differences on a shifted 2×2×2 k-mesh, and in HSE06 on those four points.", "definitions": "Permittivities are relative and at fixed strain, stiffnesses are at fixed field, and piezoelectric constants are the proper ones. All are those of one domain, with no part from moving walls, hopping defects or a change of phase. Axis 3 is c, from a cation to the anion that it bonds along c, and the tensors are averaged about it. d33f = e33/C33 and e31f = e31 − e33·C13/C33 are a clamped film's, kt² = e33²/(e33² + ε₀·ε33·C33), and the sound speed is the longitudinal one at open circuit. The effective polar frequency is that at which one vibration with all the Born charges' strength would give the ions' part of the permittivity. The shifts are means along axis 3, for a field or a strain along it, and linearity is tested only there. Coordinations are Hoppe's effective ones.", "known_errors": ["Mean errors of r²SCAN+rVV10 against measurements at room temperature, with marks that were set beforehand: undoped wurtzites' stiffness, 5% on 15 values (mark 10%); undoped wurtzites' piezoelectric constants, 17% on 6 values (mark 20%); undoped wurtzites' static permittivity, 8% on 5 values (mark 15%); d33 in wurtzite alloys other than AlScN, 57% on 4 values (mark 30%), which misses; their gain in d33, 37% on 6 changes with doping (mark 50%); wurtzites' optical permittivity, 12% on 11 values (mark 10%) and 37% on 5 changes with doping (mark 50%), which misses.", "For ZnO and its alloys alone, the sizes were off by these amounts: static permittivity +12 to +18% (2 values); constants e +9 to +43% (3 values); constants d +71 to +122% (2 values); stiffness −19 to +14% (5 values); optical permittivity +13 to +20% (7 values).", "Most alloys' measured values are films' or resonators', and laboratories differ by up to about half, so that error may not all be the method's. Strained films, GaN's piezoelectric constants and hosts other than AlN, GaN and ZnO weren't checked against measurements.", "Against denser k-meshes, in three alloys, the semilocal permittivities, stiffnesses and e33 moved by 0.2% at most, and the shears' e by under 2%.", "In 8 polar cells VASP, along our DFT code's patterns of shifts, differed on average by 12.6% in the ions' part of ε33, 1.2% in e33 and 0.3% in C33.", "In 12 nitride alloys, the standard deviation between two or three quasi-random arrangements was 0 to 8% in e33, 1 to 12% in d33f and 0 to 5% in ε33."], "phases": {"wurtzite": {"static_permittivity_33": {"r²SCAN+rVV10": 10.24, "r²SCAN": 10.45, "PBEsol": 11.27, "LDA": 10.52, "HSE06": 10.21}, "static_permittivity_11": {"r²SCAN+rVV10": 9.47, "r²SCAN": 9.65, "PBEsol": 10.44, "LDA": 9.79, "HSE06": 9.32}, "optical_permittivity_33": {"r²SCAN+rVV10": 4.65, "r²SCAN": 4.63, "PBEsol": 5.26, "LDA": 5.11, "HSE06": 4.17}, "optical_permittivity_11": {"r²SCAN+rVV10": 4.56, "r²SCAN": 4.54, "PBEsol": 5.14, "LDA": 5.0, "HSE06": 4.1}, "e33_C_per_m2": {"r²SCAN+rVV10": 1.2, "r²SCAN": 1.12, "PBEsol": 1.11, "LDA": 1.19, "HSE06": 0.98}, "e31_C_per_m2": {"r²SCAN+rVV10": -0.55, "r²SCAN": -0.51, "PBEsol": -0.52, "LDA": -0.56, "HSE06": -0.44}, "e15_C_per_m2": {"r²SCAN+rVV10": -0.43, "r²SCAN": -0.39, "PBEsol": -0.39, "LDA": -0.43, "HSE06": -0.32}, "d33_pm_per_V": {"r²SCAN+rVV10": 11.1, "r²SCAN": 10.2, "PBEsol": 10.3, "LDA": 10.3, "HSE06": 8.5}, "d31_pm_per_V": {"r²SCAN+rVV10": -5.3, "r²SCAN": -4.8, "PBEsol": -4.9, "LDA": -5.0, "HSE06": -4.0}, "d15_pm_per_V": {"r²SCAN+rVV10": -11.0, "r²SCAN": -9.7, "PBEsol": -10.4, "LDA": -10.8, "HSE06": -7.4}, "d33f_pm_per_V": {"r²SCAN+rVV10": 5.95, "r²SCAN": 5.62, "PBEsol": 5.66, "LDA": 5.47, "HSE06": 5.02}, "e31f_C_per_m2": {"r²SCAN+rVV10": -1.14, "r²SCAN": -1.04, "PBEsol": -1.04, "LDA": -1.14, "HSE06": -0.88}, "thickness_coupling_kt2_percent": {"r²SCAN+rVV10": 7.3, "r²SCAN": 6.4, "PBEsol": 5.9, "LDA": 6.5, "HSE06": 5.2}, "C33_GPa": {"r²SCAN+rVV10": 203, "r²SCAN": 200, "PBEsol": 196, "LDA": 217, "HSE06": 195}, "C11_GPa": {"r²SCAN+rVV10": 199, "r²SCAN": 196, "PBEsol": 190, "LDA": 209, "HSE06": 194}, "C12_GPa": {"r²SCAN+rVV10": 117, "r²SCAN": 111, "PBEsol": 108, "LDA": 122, "HSE06": 102}, "C13_GPa": {"r²SCAN+rVV10": 100, "r²SCAN": 95, "PBEsol": 92, "LDA": 105, "HSE06": 86}, "C44_GPa": {"r²SCAN+rVV10": 39, "r²SCAN": 40, "PBEsol": 37, "LDA": 40, "HSE06": 43}, "sound_speed_along_c_km_per_s": {"r²SCAN+rVV10": 6.1, "r²SCAN": 6.05, "PBEsol": 5.96, "LDA": 6.18, "HSE06": 5.99}, "gap_eV": {"r²SCAN+rVV10": 2.19, "r²SCAN": 2.18, "PBEsol": 1.79, "LDA": 1.92, "HSE06": 2.78}, "lattice_constants_A": {"r²SCAN+rVV10": [3.194, 5.135], "r²SCAN": [3.205, 5.153], "PBEsol": [3.197, 5.153], "LDA": [3.155, 5.09], "HSE06": [3.224, 5.176]}, "what_explains_them_in_r²SCAN+rVV10": {"c_over_a": 1.608, "mean_u": 0.3827, "least_and_most_buckling_of_a_column_A": [0.59, 0.76], "volume_per_cation_site_A3": 22.68, "density_g_per_cm3": 5.884, "by_element": {"Zn": {"coordination": 3.7, "bond_A": 1.968, "bader_charge_e": 1.21, "born_charge_11_33_e": [2.03, 2.09], "shift_against_O_pm_per_MV_per_cm": 0.33, "shift_against_O_pm_per_percent_of_strain": 1.29}, "O": {"coordination": 4.0, "bond_A": 1.967, "bader_charge_e": -1.29, "born_charge_11_33_e": [-2.17, -2.23]}}, "vacancies'_and_guest_anions'_sites": [{"what": "anion vacancy", "bonded_sites": ["Zn", "Zn", "Zn", "Zn"], "nearest_vacancy_A": 5.1}, {"what": "anion vacancy", "bonded_sites": ["Zn", "Zn", "Zn", "Zn"], "nearest_vacancy_A": 5.5}, {"what": "anion vacancy", "bonded_sites": ["Zn", "Zn", "Zn", "Zn"], "nearest_vacancy_A": 5.1}], "effective_polar_frequency_11_33_per_cm": [390, 375], "ions'_part_of_the_permittivity_33": {"linear": 5.58, "between fields of ±1 MV/cm": 5.59}, "with_the_ions_clamped": {"e33_C_per_m2": -0.69, "C33_GPa": 307}, "ions'_part_of_e33_C_per_m2": {"linear": 1.9, "between strains of ±0.5%": 1.9}}}}, "changes": {"from": "ZnO, stress-free", "the wurtzite phase's static permittivity along c": {"r²SCAN+rVV10": 0.72, "r²SCAN": 0.8, "PBEsol": 0.41, "LDA": 0.41, "HSE06": 1.17, "methods_agree_on_the_sign": "yes"}, "the wurtzite phase's e33, in C/m²": {"r²SCAN+rVV10": -0.13, "r²SCAN": -0.14, "PBEsol": -0.14, "LDA": -0.13, "HSE06": -0.18, "methods_agree_on_the_sign": "yes"}, "the wurtzite phase's d33 with its plane clamped, in pm/V": {"r²SCAN+rVV10": 0.0, "r²SCAN": -0.09, "PBEsol": -0.09, "LDA": -0.04, "HSE06": -0.28, "methods_agree_on_the_sign": "too close to tell"}, "the wurtzite phase's thickness coupling kt², in %": {"r²SCAN+rVV10": -1.3, "r²SCAN": -1.4, "PBEsol": -1.0, "LDA": -1.0, "HSE06": -1.9, "methods_agree_on_the_sign": "yes"}, "the wurtzite phase's C33, in GPa": {"r²SCAN+rVV10": -20, "r²SCAN": -21, "PBEsol": -21, "LDA": -22, "HSE06": -24, "methods_agree_on_the_sign": "yes"}}, "r²SCAN+rVV10_structure_of_the_wurtzite_phase": {"cell_A": [[9.582, 0.0, 0.0], [0.0, 11.064, 0.0], [0.0, 0.0, 10.27]], "fractional_positions": {"Zn": "0.0005 0.0011 0.0295; 0.1635 0.2487 0.0043; 0.0011 0.1424 0.2472; 0.1642 0.4123 0.2763; 0.0022 0.0031 0.5292; 0.1630 0.2691 0.4910; 0.0021 0.1428 0.7442; 0.1641 0.4115 0.7516; 0.0014 0.4991 0.0043; 0.1652 0.7535 0.9974; 0.0008 0.6671 0.2500; 0.1442 0.9298 0.2455; 0.0211 0.4879 0.4912; 0.1653 0.7534 0.4990; 0.0004 0.6650 0.7468; 0.1439 0.9295 0.7459; 0.3306 0.9999 0.9981; 0.4995 0.2516 0.9982; 0.3326 0.1674 0.2501; 0.5002 0.4196 0.2505; 0.3287 0.0030 0.4986; 0.5000 0.2515 0.4998; 0.3300 0.1679 0.7476; 0.4982 0.4209 0.7473; 0.3300 0.4994 0.0047; 0.4989 0.7490 0.9982; 0.3281 0.6692 0.2496; 0.4987 0.9169 0.2489; 0.3113 0.4891 0.4917; 0.4969 0.7465 0.4985; 0.3287 0.6672 0.7469; 0.4989 0.9172 0.7475; 0.6690 0.9980 0.9989; 0.8371 0.2468 0.9977; 0.6673 0.1652 0.2486; 0.8360 0.4110 0.2500; 0.6688 0.9966 0.4983; 0.8366 0.2465 0.4992; 0.6669 0.1653 0.7493; 0.8374 0.4126 0.7470; 0.6689 0.5002 0.9983; 0.8360 0.7540 0.9979; 0.6709 0.6703 0.2481; 0.8563 0.9291 0.2466; 0.6691 0.5004 0.4990; 0.8379 0.7512 0.4984; 0.6710 0.6706 0.7481; 0.8566 0.9295 0.7454", "O": "0.1596 0.2488 0.1961; 0.0051 0.1623 0.4390; 0.1593 0.2460 0.6835; 0.0022 0.1586 0.9373; 0.1659 0.4142 0.9404; 0.0049 0.4978 0.1953; 0.1636 0.7592 0.1900; 0.0026 0.6598 0.4413; 0.1586 0.9210 0.4379; 0.0023 0.4990 0.6829; 0.1636 0.7590 0.6910; 0.0002 0.6647 0.9389; 0.1584 0.9216 0.9384; 0.3268 0.9991 0.1910; 0.5004 0.2510 0.1902; 0.3285 0.1723 0.4416; 0.4952 0.4204 0.4421; 0.3263 0.9986 0.6910; 0.4999 0.2509 0.6912; 0.3316 0.1680 0.9395; 0.4986 0.4197 0.9396; 0.3253 0.4976 0.1963; 0.4987 0.7485 0.1898; 0.3283 0.6613 0.4411; 0.4969 0.9167 0.4409; 0.3274 0.4990 0.6840; 0.4991 0.7488 0.6896; 0.3306 0.6657 0.9392; 0.4993 0.9173 0.9397; 0.6729 0.9961 0.1916; 0.8404 0.2426 0.1904; 0.6663 0.1659 0.4402; 0.8390 0.4153 0.4417; 0.6731 0.9967 0.6907; 0.8400 0.2429 0.6913; 0.6664 0.1663 0.9407; 0.8358 0.4147 0.9393; 0.6705 0.5002 0.1907; 0.8377 0.7584 0.1906; 0.6690 0.6686 0.4395; 0.8437 0.9211 0.4392; 0.6702 0.5008 0.6907; 0.8375 0.7588 0.6904; 0.6691 0.6685 0.9400; 0.8424 0.9222 0.9383"}}, "run_times": ["one phase's search with PET-MAD, and its r²SCAN+rVV10 relaxations in our DFT code (96 atoms): 60 s on 4 vCPUs (AMD EPYC).", "r²SCAN+rVV10 single points in our DFT code with a vacancy on each distinct site, and relaxations with steps from PET-MAD, 3 runs (93 to 95 atoms): 81 to 2,117 s each on 8 vCPUs (AMD EPYC, Intel Xeon).", "r²SCAN+rVV10 relaxations and responses to fields and strains, for 1 phase, in our DFT code (93 atoms): 4,221 s on 16 vCPUs (Intel Xeon).", "the phases relaxed again in r²SCAN, in our DFT code, with steps from PET-MAD (93 atoms): 144 s on 8 vCPUs (Intel Xeon).", "r²SCAN relaxations and responses to fields and strains, for 1 phase, in our DFT code (93 atoms): 1,080 s on 16 vCPUs (AMD EPYC).", "the phases relaxed again in PBEsol, in our DFT code, with steps from PET-MAD (93 atoms): 34 s on 8 vCPUs (Intel Xeon).", "PBEsol relaxations and responses to fields and strains, for 1 phase, in our DFT code (93 atoms): 1,755 s on 16 vCPUs (Intel Xeon).", "the phases relaxed again in LDA, in our DFT code, with steps from PET-MAD (93 atoms): 41 s on 8 vCPUs (Intel Xeon).", "LDA relaxations and responses to fields and strains, for 1 phase, in our DFT code (93 atoms): 1,638 s on 16 vCPUs (Intel Xeon).", "HSE06 relaxations and responses to fields and strains, for 1 phase, in our DFT code (93 atoms): 14,848 s on 16 vCPUs (AMD EPYC 9755)."]}